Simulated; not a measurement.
{"formula": "KBa2USe5", "space_group": "Immm", "property": "effective masses", "method": {"name": "r²SCAN+rVV10 without spin–orbit coupling or phonons, as the bare bands' conductivity masses, averaged over each edge's carriers at 300 K", "program": "The DFT code and BoltzTraP2 26.3.1"}, "notes": ["A carrier's mass is the harmonic mean over directions.", "The distance to the next band is the least at one k-point, among the states within 0.1 eV of the edge.", "The moments are held in their order, which a real crystal may have lost at 300 K. Another order, even of nearly the same energy, can halve or double a heavy mass.", "In reality an actinide's 5f bands are much changed by spin–orbit coupling and by correlation, which are left out, so the figures for any edge that is made of them are only a rough guide.", "The remaining notes are on the crystal's structure and ground state.", "A partly filled 5f shell has several states in r²SCAN, and a calculation can end in one that is up to 0.1 eV per atom above the lowest, with another gap and another ranking of the magnetic orders.", "The ground state's moments on uranium are the spins alone, without the orbital moments that spin–orbit coupling brings. The real moments on uranium, and their order, may be quite different, or they may vanish.", "r²SCAN puts the filled 5f levels of uranium too high and the empty ones too low, so the real gap may be much wider than r²SCAN's.", "With spin–orbit coupling a gap in r²SCAN+rVV10 is usually too narrow, so it needn't be nearer the real one than the gap without.", "r²SCAN+rVV10 can choose the wrong magnetic order, or give one to a crystal that really has none."], "caution": "Some of these results are doubtful; see the notes after them.", "structure": {"cell": {"a": 5.326, "b": 7.774, "c": 15.433}, "sites": [["K", "2a", 0, 0, 0], ["Ba", "4j", 0.5, 0, 0.2903], ["U", "2c", 0.5, 0.5, 0], ["Se", "2d", 0.5, 0, 0.5], ["Se", "8l", 0, 0.2394, 0.3697]], "relaxed_in": "r²SCAN+rVV10", "starting_structure": "a calculated one from the Alexandria database"}, "values": {"electron_mass_mₑ": 5.8, "electron_masses_by_direction_mₑ": {"along a": 3.8, "along c": 6.0, "along b": 11}, "electron_density_of_states_mass_mₑ": 8.3, "effective_density_of_conduction_states_at_300_K_per_cm3": 6e+20, "distance_to_the_next_conduction_band_of_its_spin_eV": 0.0, "hole_mass_mₑ": 1.1, "hole_masses_by_direction_mₑ": {"along b": 0.42, "along a": 6.6, "along c": 6.8}, "hole_density_of_states_mass_mₑ": 2.6, "effective_density_of_valence_states_at_300_K_per_cm3": 1.1e+20, "distance_to_the_next_valence_band_of_its_spin_eV": 0.26}, "ground_state": {"method": "r²SCAN+rVV10", "program": "dft", "energy_above_hull_meV_per_atom": 61, "magnetic_order": "antiferromagnetic"}, "notes_on_the_results": {"notes": ["The gap of these bands, 0.94 eV, is well under HSE06's, 1.58, so their edges may be other states than the real ones, or have other shapes.", "The magnetic cell is twice as large as the crystal's primitive cell. That folds the bands, so the next band can be the same one, brought from another wavevector."], "on_the_method": {"known_error": "We have no test on magnets or on bands as narrow as its electrons', whose masses depend strongly on the functional, and whose real carriers often hop as small polarons."}}, "run_times": {"this_property": ["r²SCAN+rVV10 single point with band energies, 6 runs (18 atoms, 64 k-points, spin-polarised): from 37 s (bands at 30 k-points) to 3.6 min (bands at 320 k-points) on 16 vCPUs, summing to 14 min.", "BoltzTraP2, band interpolation and Boltzmann transport (18 atoms, 12 bands, 721 irreducible k-points): 13 s on 4 vCPUs (AMD EPYC).", "Together these used 3.8 vCPU-hours."]}}